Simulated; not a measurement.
{"compound": "Zr(C7H7)2Cl2", "formula": "C14H14Cl2Zr", "g_per_mol": 344.4, "ligands_with_charges_guessed_from_their_bond_lengths": {"C7H7": "C=Cc1cc[cH-]c1, bound by 5 C", "Cl": "[Cl-], bound by 1 Cl"}, "crystal": "The start is a measured structure (at 223 K, Greger et al., 2010, doi:10.1021/om900939v; COD 4067413). As it's used here, it's in C2/c and is made of molecules, with 2 C14H14Cl2Zr in a primitive cell.", "method": "Plane-wave PAW DFT in VASP 6.6.1, at 520 eV, without spin–orbit coupling. rev-vdW-DF2 relaxed the crystal, with its cell and in its starting symmetry unless a mode at Γ proved clearly unstable, and the free molecule. r²SCAN-D4, r²SCAN+rVV10 and, in all but the dearest crystals, PBE0-D4 are single points on those structures. The compound is taken to stay this crystal and to evaporate whole: melting, other crystal forms, the loss of a ligand and decomposition weren't calculated, so a value doesn't show that it can be sublimed. Each molecule is in a cube that keeps it over 9 Å from its images, with a dipole correction. The crystal's k-mesh is 3×2×1 for its energies, in a primitive cell of 6.6×8.0×14.2 Å. PBE0's exact exchange is cut off at 7 Å in both phases. No larger or smaller molecule was tried in the vapour. Every method shares rev-vdW-DF2's harmonic vibrations. The crystal has no thermal expansion or disorder, which overstates the entropy of sublimation and the pressure. The gas is ideal, with one conformer and any mirror image. Above its melting point the real pressure is the liquid's, which is lower. The vibrations come from finite differences, of 0.015 Å in the gas and 0.015 Å in the crystal, in a cell of 186 atoms at one k-point, with Phonopy and no dipole–dipole correction. Imaginary modes count as real, and none as under 8 cm⁻¹. By our own approximation, each group that can turn has a weak further spring, so that its entropy tends to a free rotor's and doesn't grow without limit.", "known_errors": ["In a check against measurements, rev-vdW-DF2 met our marks for enthalpies and temperatures, but missed our mark for changes between like compounds. They're mostly halides, carbonyls, cyclopentadienyls and β-diketonates, with no amide or alkoxide. Some vibrations, single points and gases' shapes were redone after its first scores.", "On 69 measured crystals the enthalpy's mean error was 13% in rev-vdW-DF2, 13% in r²SCAN-D4, 19% in r²SCAN+rVV10 and 11% in PBE0-D4, with biases of +8%, +3%, +17% and +3%. Part of that is the measurements', as two of one compound differ by 13% on average, in the 39 that have several. In rev-vdW-DF2 the change between 92 like pairs was off by 14 kJ/mol (81% of its mean size), with the right sign in 40 of the 53 changes of 10 kJ/mol or more.", "On 29, the kelvins at which a measured pressure is reached were off by 8%, 12%, 8% and 12%, in that order of methods, and the pressures by a mean 1.0, 1.6, 1.0 and 1.7 powers of ten. For the 16 metal-organics, hypothetical packings included, log10 of the calculated pressure over the measured one averaged +1.2, +1.9, +0.1 and +2.4, and 9 M(acac)3's entropies of sublimation were 12 to 20% too high, which r²SCAN+rVV10's high enthalpies offset.", "Hypothetical packings were off by 24% in 25 enthalpies and 15% in 6 temperatures, in rev-vdW-DF2. The worst temperature, ZrBr4's, was off by -44%.", "A second DFT program, our DFT code, repeated 44 early crystals' static energies on the same structures. It differed by a mean 1.5% in r²SCAN+rVV10, but was always lower in rev-vdW-DF2: by 4 to 7% for compounds with carbon, and by up to 18% for halides.", "In small crystals, 680 eV (six tested) or finer grids (five) moved the static energies by 0.6% at most. Another 3 Å on the least vacuum and the mesh's least repeat (eleven) moved them by up to 0.3%, or 2% in SbI3. A larger cell for the vibrations moved six crystals' entropies by up to 1.6%, and their lowest optical modes by up to 7%, but in 39 whose first cell had forces of over 0.04 eV/Å it moved the entropy by up to 6%, and in 17 of those a low mode by 10 to 58%. ", "For a random 30 early molecules of over 35 atoms, a longer search of the gas's shapes, from another seed, gained at most 0.6 kJ/mol (0.3% of the static energy). "], "spin": {"net_unpaired_electrons": "0", "about": "No other spin of the crystal's own molecule was calculated."}, "sublimation": [{"change": "Zr(C7H7)2Cl2, crystal → Zr(C7H7)2Cl2, gas", "static_energy_kJ_per_mol": {"rev-vdW-DF2": 134.6, "r²SCAN-D4": 117.2, "r²SCAN+rVV10": 137.1, "PBE0-D4": 119.0, "range": "19.9 kJ/mol, 16% of their mean size"}, "enthalpy_at_298_K_kJ_per_mol": {"rev-vdW-DF2": 129.9, "r²SCAN-D4": 112.6, "r²SCAN+rVV10": 132.4, "PBE0-D4": 114.3, "range": "19.8 kJ/mol, 16% of their mean size"}, "entropy_at_298_K_and_1_bar_J_per_mol_K": 230, "zero_point_change_kJ_per_mol": -3.0}], "vapour_pressure_over_the_crystal": {"°C": [25, 125, 175, 225], "log10_Pa": {"r²SCAN-D4": [-2.7, 2.2, 3.8, 5.1], "r²SCAN+rVV10": [-6.2, -0.4, 1.5, 3.0], "PBE0-D4": [-3.0, 2.0, 3.6, 4.9]}, "K_at_which_it_is_133_Pa_(1_Torr)": {"rev-vdW-DF2": 458, "r²SCAN-D4": 396, "r²SCAN+rVV10": 467, "PBE0-D4": 402, "range": "71 K, 16% of their mean size"}}, "parts_of_the_first_static_energy_kJ_per_mol": {"parting_the_rigid_molecules_in_rev-vdW-DF2": 144.1, "their_relaxing_in_the_gas_in_rev-vdW-DF2": -9.5, "the_D4_term_of_r²SCAN-D4": 64.8, "the_D4_term_of_PBE0-D4": 111.0}, "in_rev-vdW-DF2": {"mean_bonds_Å": {"measured": {"Zr–Cl": 2.45, "Zr–C": 2.513}, "relaxed_crystal": {"Zr–Cl": 2.458, "Zr–C": 2.527}, "gas": {"Zr–Cl": 2.423, "Zr–C": 2.535}}, "crystal": {"density_g_per_cm3": 1.729, "short_contacts_between_molecules_Å": {"Cl···H": 2.62, "H···H": 2.18, "C···H": 2.76}, "lowest_optical_modes_at_Γ_cm-1": "19 35 46 48 51 52 56 57 62 63 66 76", "space_group": "C2/c", "hall_symbol": "-C 2yc", "cell_Å_and_degrees": [14.549, 6.593, 14.205, 90.0, 103.868, 90.0], "fractional_sites": "Zr 0.5000 0.2182 0.7500; Cl 0.9102 0.4764 0.8247; C 0.7247 0.4558 0.6025; C 0.8056 0.5081 0.5792; C 0.9001 0.0122 0.6750; C 0.9608 0.9631 0.6128; C 0.8361 0.8497 0.6717; C 0.9320 0.7724 0.5697; C 0.8547 0.6996 0.6055; H 0.6893 0.5601 0.6424; H 0.6915 0.3083 0.5833; H 0.8391 0.4024 0.5381; H 0.9029 0.1511 0.7172; H 0.5177 0.5581 0.5997; H 0.7816 0.8405 0.7124; H 0.9633 0.6917 0.5182"}, "gas": {"Zr(C7H7)2Cl2": {"search": "The learned potential OrbMol-v2 relaxed 32 shaken starts, with any groups turned, and no other isomer tried. DFT relaxed the shape that it has in the crystal's start, and the potential's lowest. The second ended lower, by 5.2 kJ/mol. One ring was then turned halfway to its next atom and it was relaxed again, which gained under 0.3 kJ/mol, if anything.", "ligand_atoms_at_bonding_distance": "Zr has 10 C and 2 Cl", "dipole_D": 4.03, "symmetry_within_0.3_Å": {"symmetry_number": 1, "is_chiral": true}, "lowest_modes_cm-1": "24 36 53 79 99 120 126 138 147 152 168 211", "structure_Å": "Zr 0.178 -0.064 -0.183; Cl 0.336 -1.201 -2.314; Cl -0.869 2.025 -0.835; C -3.528 -1.593 -1.920; C 1.267 1.953 3.567; C -3.206 -0.753 -0.925; C 1.320 2.159 2.242; C -0.495 -1.921 1.354; C -0.888 -0.697 1.980; C 2.592 -0.688 0.190; C 2.625 0.383 -0.750; C -1.302 -2.105 0.209; C -1.939 -0.144 1.215; C 2.121 -0.175 1.423; C 2.157 1.543 -0.102; C -2.206 -1.004 0.105; C 1.834 1.216 1.255; H -4.285 -1.327 -2.656; H -3.042 -2.564 -2.040; H 1.633 1.031 4.026; H 0.871 2.713 4.240; H -3.714 0.214 -0.856; H 0.965 3.111 1.834; H 0.285 -2.597 1.698; H -0.465 -0.262 2.883; H 2.869 -1.721 -0.012; H 2.912 0.302 -1.794; H -1.220 -2.928 -0.496; H -2.443 0.799 1.410; H 2.002 -0.742 2.343; H 2.026 2.522 -0.555"}}}, "run_times": ["r²SCAN single point on a molecule, to choose its spin, in VASP (31 atoms): 60 s on 16 vCPUs (AMD EPYC).", "rev-vdW-DF2 relaxation of a crystal and its cell in VASP (62 atoms): 695 s on 16 vCPUs (AMD EPYC).", "rev-vdW-DF2 force constants of a crystal by finite differences in VASP, 2 runs (186 atoms): 3,350 to 5,211 s each on 16 vCPUs (AMD EPYC).", "phonons and free energies from the force constants, in Phonopy (62 atoms): 4 s on 4 vCPUs (AMD EPYC).", "single points on a crystal, up to r²SCAN+rVV10, in VASP (62 atoms): 311 s on 16 vCPUs (AMD EPYC).", "single points on a crystal, up to PBE0, in VASP (62 atoms): 995 s on 16 vCPUs (AMD EPYC).", "rev-vdW-DF2 single point on a molecule in its crystal's shape, in VASP (31 atoms): 88 s on 16 vCPUs (AMD EPYC).", "a search of a molecule's shapes, with the learned potential OrbMol-v2 (31 atoms): 70 s on 8 vCPUs (Intel Xeon).", "rev-vdW-DF2 relaxation of a molecule in VASP, 3 runs (31 atoms): 751 to 2,105 s each on 16 vCPUs (AMD EPYC).", "rev-vdW-DF2 force constants of a molecule by finite differences in VASP, 4 runs (31 atoms): 1,948 to 2,451 s each on 16 vCPUs (AMD EPYC).", "single points on a molecule, up to r²SCAN+rVV10, in VASP (31 atoms): 365 s on 16 vCPUs (AMD EPYC).", "single points on a molecule, up to PBE0, in VASP (31 atoms): 155 s on 16 vCPUs (AMD EPYC)."]}